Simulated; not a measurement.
{"material": "amorphous Dy₂Sr₂O₅ on GaN", "family": "amorphous insulators on GaN and silicon carbide", "design": {"channel": "GaN", "host": "Dy", "guest": "Sr", "share": 0.5, "nitrogen": 0}, "what": "one periodic stack of amorphous Dy₂Sr₂O₅ and GaN(0001), with two interfaces", "formula": "Dy22Ga120Sr22H18N120O64", "method": "Quenched from the melt with the learned potential PET-MAD, and partly relaxed in r²SCAN (our DFT code) with the channel's inner planes held. The barriers use this stack's line-up, HSE06 edges for the channel, and dielectric-dependent PBE0 edges for the vibrating glass. The channel is two mirrored halves, whose backs are capped with hydrogen and face each other across a gap.", "check_against_measurements": {"summary": "Barriers for holes were compared with 18 photoemission values from three groups, mostly of simple oxides on GaN. A change of insulator within one group's values was 0.63 eV off, against 1.03 eV for predicting no change, but among the metal oxides alone it was hardly better than predicting no change. Barriers for electrons failed the same check (1.6 eV off, no better than no change), and oxynitrides, the interface's own dipole and the other properties are unchecked.", "properties": {"barrier for holes": {"bar": "missed, with an error in a change of 0.63 eV, where 0.5 was allowed and predicting no change gives 1.03", "least_change_taken_as_resolved": "0.65 eV"}}, "failed": {"barrier for electrons": "an error in a change of 1.63 eV, against a bar of 0.50 and 1.60 for predicting no change"}}, "known_limit": "Against 12 measured cases on GaN and SiC, ten of this method's conduction edges were within about 0.8 eV, as often high as low. MgO's was about 3 eV too low, and that of an oxide of Al and Ti 1.5 eV too high. So a change in the barrier for electrons between insulators was no better than predicting none. Where our DFT code holds a lanthanide's 4f shell in the core, it uses pslibrary's PAW files with an added f projector. That projector was set by agreement with VASP, so a repeat in VASP isn't wholly independent.", "caveats": ["The learned potential treated Dy as Y. DFT has Dy with its 4f shell in the core, so the edges leave out any 4f levels.", "By our own rule, a cell is partly crystallised if its cations' strongest Bragg peak is over half a perfect crystal's. Glassy ones have 0.15 to 0.4 of it, and some lie between.", "The hybrid's gaps of these glasses can miss those of real films by about 2 eV either way. Silica's is 9.9 eV against a measured 8.9 (Afanas'ev and Stesmans, 2000), and MgO's barriers on GaN are 2.3 eV for holes and 0.1 for electrons, against a measured 1.2 and 2.8 (Supardan and colleagues, 2019)."], "quench_ps": 13.8, "partly_crystallised": false, "strongest_bragg_peak_of_the_cations": 0.367, "barriers_ev": {"electrons": 0.615, "holes": 1.124}, "r2scan_gap_at_one_k_point_ev": 2.313, "largest_force_left_ev_angstrom": 0.098, "structure_from_learned_potential": {"lattice_angstrom": [[9.567, 5.524, 0.0], [-9.567, 5.524, 0.0], [0.0, 0.0, 49.07]], "sites_fractional": [["Ga", 0.0187, 0.5084, 0.5718], ["Ga", 0.1671, 0.8397, 0.5731], ["Ga", 0.0059, 0.0041, 0.5721], ["Ga", 0.1668, 0.3315, 0.5613], ["Ga", 0.3449, 0.6759, 0.5723], ["Ga", 0.3463, 0.1861, 0.5731], ["Ga", 0.5071, 0.5073, 0.5733], ["Ga", 0.6827, 0.841, 0.5727], ["Ga", 0.4931, 0.9947, 0.5733], ["Ga", 0.6736, 0.3311, 0.5739], ["Ga", 0.8284, 0.6503, 0.5728], ["Ga", 0.833, 0.1696, 0.5726], ["N", 0.1792, 0.6786, 0.5587], ["N", 0.3323, 0.0093, 0.5597], ["N", 0.1733, 0.1678, 0.5574], ["N", 0.3363, 0.5016, 0.5592], ["N", 0.5118, 0.8374, 0.5589], ["N", 0.5147, 0.3455, 0.559], ["N", 0.672, 0.6693, 0.559], ["N", 0.8427, 0.0094, 0.5586], ["N", 0.6633, 0.1617, 0.5595], ["N", 0.8432, 0.4936, 0.5589], ["N", 0.9946, 0.829, 0.56], ["N", 0.0006, 0.3341, 0.5576], ["Ga", 0.1684, 0.6689, 0.5191], ["Ga", 0.3332, 0.0011, 0.5198], ["Ga", 0.1675, 0.1633, 0.5176], ["Ga", 0.3372, 0.5036, 0.5181], ["Ga", 0.5025, 0.835, 0.5194], ["Ga", 0.5025, 0.3351, 0.5194], ["Ga", 0.6679, 0.6675, 0.5193], ["Ga", 0.8342, 0.0011, 0.5191], ["Ga", 0.6654, 0.1658, 0.5196], ["Ga", 0.8338, 0.4987, 0.5193], ["Ga", 0.9988, 0.8318, 0.5198], ["Ga", 0.9966, 0.3332, 0.5176], ["N", 0.0, 0.5, 0.5058], ["N", 0.1667, 0.8333, 0.5058], ["N", 0.0, 0.0, 0.5058], ["N", 0.1667, 0.3333, 0.5058], ["N", 0.3333, 0.6667, 0.5058], ["N", 0.3333, 0.1667, 0.5058], ["N", 0.5, 0.5, 0.5058], ["N", 0.6667, 0.8333, 0.5058], ["N", 0.5, 0.0, 0.5058], ["N", 0.6667, 0.3333, 0.5058], ["N", 0.8333, 0.6667, 0.5058], ["N", 0.8333, 0.1667, 0.5058], ["Ga", 0.0, 0.5, 0.4659], ["Ga", 0.1667, 0.8333, 0.4659], ["Ga", 0.0, 0.0, 0.4659], ["Ga", 0.1667, 0.3333, 0.4659], ["Ga", 0.3333, 0.6667, 0.4659], ["Ga", 0.3333, 0.1667, 0.4659], ["Ga", 0.5, 0.5, 0.4659], ["Ga", 0.6667, 0.8333, 0.4659], ["Ga", 0.5, 0.0, 0.4659], ["Ga", 0.6667, 0.3333, 0.4659], ["Ga", 0.8333, 0.6667, 0.4659], ["Ga", 0.8333, 0.1667, 0.4659], ["N", 0.1667, 0.6667, 0.4529], ["N", 0.3333, 1.0, 0.4529], ["N", 0.1667, 0.1667, 0.4529], ["N", 0.3333, 0.5, 0.4529], ["N", 0.5, 0.8333, 0.4529], ["N", 0.5, 0.3333, 0.4529], ["N", 0.6667, 0.6667, 0.4529], ["N", 0.8333, 1.0, 0.4529], ["N", 0.6667, 0.1667, 0.4529], ["N", 0.8333, 0.5, 0.4529], ["N", 0.0, 0.8333, 0.4529], ["N", 1.0, 0.3333, 0.4529], ["Ga", 0.1667, 0.6667, 0.413], ["Ga", 0.3333, 1.0, 0.413], ["Ga", 0.1667, 0.1667, 0.413], ["Ga", 0.3333, 0.5, 0.413], ["Ga", 0.5, 0.8333, 0.413], ["Ga", 0.5, 0.3333, 0.413], ["Ga", 0.6667, 0.6667, 0.413], ["Ga", 0.8333, 1.0, 0.413], ["Ga", 0.6667, 0.1667, 0.413], ["Ga", 0.8333, 0.5, 0.413], ["Ga", 0.0, 0.8333, 0.413], ["Ga", 1.0, 0.3333, 0.413], ["N", 0.0, 0.5, 0.4], ["N", 0.1667, 0.8333, 0.4], ["N", 0.0, 0.0, 0.4], ["N", 0.1667, 0.3333, 0.4], ["N", 0.3333, 0.6667, 0.4], ["N", 0.3333, 0.1667, 0.4], ["N", 0.5, 0.5, 0.4], ["N", 0.6667, 0.8333, 0.4], ["N", 0.5, 0.0, 0.4], ["N", 0.6667, 0.3333, 0.4], ["N", 0.8333, 0.6667, 0.4], ["N", 0.8333, 0.1667, 0.4], ["Ga", 0.0, 0.5, 0.3601], ["Ga", 0.1667, 0.8333, 0.3601], ["Ga", 0.0, 0.0, 0.3601], ["Ga", 0.1667, 0.3333, 0.3601], ["Ga", 0.3333, 0.6667, 0.3601], ["Ga", 0.3333, 0.1667, 0.3601], ["Ga", 0.5, 0.5, 0.3601], ["Ga", 0.6667, 0.8333, 0.3601], ["Ga", 0.5, 0.0, 0.3601], ["Ga", 0.6667, 0.3333, 0.3601], ["Ga", 0.8333, 0.6667, 0.3601], ["Ga", 0.8333, 0.1667, 0.3601], ["N", 0.1667, 0.6667, 0.347], ["N", 0.3333, 1.0, 0.347], ["N", 0.1667, 0.1667, 0.347], ["N", 0.3333, 0.5, 0.347], ["N", 0.5, 0.8333, 0.347], ["N", 0.5, 0.3333, 0.347], ["N", 0.6667, 0.6667, 0.347], ["N", 0.8333, 1.0, 0.347], ["N", 0.6667, 0.1667, 0.347], ["N", 0.8333, 0.5, 0.347], ["N", 0.0, 0.8333, 0.347], ["N", 1.0, 0.3333, 0.347], ["H", 0.3333, 1.0, 0.3262], ["H", 0.1667, 0.1667, 0.3262], ["H", 0.3333, 0.5, 0.3262], ["H", 0.5, 0.8333, 0.3262], ["H", 0.6667, 0.6667, 0.3262], ["H", 0.6667, 0.1667, 0.3262], ["H", 0.8333, 0.5, 0.3262], ["H", 0.0, 0.8333, 0.3262], ["H", 1.0, 0.3333, 0.3262], ["Ga", 0.9972, 0.5065, 0.0004], ["Ga", 0.1711, 0.8337, 0.9984], ["Ga", 0.0004, 0.9985, 0.0073], ["Ga", 0.1671, 0.3306, 0.0015], ["Ga", 0.322, 0.6546, 0.9997], ["Ga", 0.3329, 0.1611, 0.9992], ["Ga", 0.4997, 0.4983, 0.0001], ["Ga", 0.6616, 0.8291, 0.9982], ["Ga", 0.4969, 0.9939, 0.9975], ["Ga", 0.6652, 0.3323, 0.0066], ["Ga", 0.8361, 0.6738, 0.9985], ["Ga", 0.8413, 0.179, 0.9958], ["N", 0.1646, 0.668, 0.0138], ["N", 0.3357, 0.9989, 0.013], ["N", 0.1688, 0.164, 0.0142], ["N", 0.3336, 0.4962, 0.014], ["N", 0.495, 0.827, 0.0121], ["N", 0.4967, 0.3289, 0.0137], ["N", 0.6672, 0.6674, 0.0126], ["N", 0.8323, 0.003, 0.0107], ["N", 0.6679, 0.164, 0.0112], ["N", 0.8288, 0.5034, 0.0135], ["N", 0.0044, 0.8337, 0.0138], ["N", 0.0014, 0.3387, 0.013], ["Ga", 0.1672, 0.6673, 0.0529], ["Ga", 0.3336, 0.9994, 0.0523], ["Ga", 0.1689, 0.168, 0.054], ["Ga", 0.3338, 0.5004, 0.0532], ["Ga", 0.4987, 0.832, 0.052], ["Ga", 0.498, 0.3329, 0.0536], ["Ga", 0.6669, 0.667, 0.0523], ["Ga", 0.8309, 0.0003, 0.0526], ["Ga", 0.6665, 0.1639, 0.0526], ["Ga", 0.8344, 0.5021, 0.0536], ["Ga", 0.0012, 0.8315, 0.0536], ["Ga", 0.9999, 0.3341, 0.0525], ["N", 0.0, 0.5, 0.066], ["N", 0.1667, 0.8333, 0.066], ["N", 0.0, 0.0, 0.066], ["N", 0.1667, 0.3333, 0.066], ["N", 0.3333, 0.6667, 0.066], ["N", 0.3333, 0.1667, 0.066], ["N", 0.5, 0.5, 0.066], ["N", 0.6667, 0.8333, 0.066], ["N", 0.5, 0.0, 0.066], ["N", 0.6667, 0.3333, 0.066], ["N", 0.8333, 0.6667, 0.066], ["N", 0.8333, 0.1667, 0.066], ["Ga", 0.0, 0.5, 0.1059], ["Ga", 0.1667, 0.8333, 0.1059], ["Ga", 0.0, 0.0, 0.1059], ["Ga", 0.1667, 0.3333, 0.1059], ["Ga", 0.3333, 0.6667, 0.1059], ["Ga", 0.3333, 0.1667, 0.1059], ["Ga", 0.5, 0.5, 0.1059], ["Ga", 0.6667, 0.8333, 0.1059], ["Ga", 0.5, 0.0, 0.1059], ["Ga", 0.6667, 0.3333, 0.1059], ["Ga", 0.8333, 0.6667, 0.1059], ["Ga", 0.8333, 0.1667, 0.1059], ["N", 0.1667, 0.6667, 0.1189], ["N", 0.3333, 1.0, 0.1189], ["N", 0.1667, 0.1667, 0.1189], ["N", 0.3333, 0.5, 0.1189], ["N", 0.5, 0.8333, 0.1189], ["N", 0.5, 0.3333, 0.1189], ["N", 0.6667, 0.6667, 0.1189], ["N", 0.8333, 1.0, 0.1189], ["N", 0.6667, 0.1667, 0.1189], ["N", 0.8333, 0.5, 0.1189], ["N", 0.0, 0.8333, 0.1189], ["N", 1.0, 0.3333, 0.1189], ["Ga", 0.1667, 0.6667, 0.1588], ["Ga", 0.3333, 1.0, 0.1588], ["Ga", 0.1667, 0.1667, 0.1588], ["Ga", 0.3333, 0.5, 0.1588], ["Ga", 0.5, 0.8333, 0.1588], ["Ga", 0.5, 0.3333, 0.1588], ["Ga", 0.6667, 0.6667, 0.1588], ["Ga", 0.8333, 1.0, 0.1588], ["Ga", 0.6667, 0.1667, 0.1588], ["Ga", 0.8333, 0.5, 0.1588], ["Ga", 0.0, 0.8333, 0.1588], ["Ga", 1.0, 0.3333, 0.1588], ["N", 0.0, 0.5, 0.1718], ["N", 0.1667, 0.8333, 0.1718], ["N", 0.0, 0.0, 0.1718], ["N", 0.1667, 0.3333, 0.1718], ["N", 0.3333, 0.6667, 0.1718], ["N", 0.3333, 0.1667, 0.1718], ["N", 0.5, 0.5, 0.1718], ["N", 0.6667, 0.8333, 0.1718], ["N", 0.5, 0.0, 0.1718], ["N", 0.6667, 0.3333, 0.1718], ["N", 0.8333, 0.6667, 0.1718], ["N", 0.8333, 0.1667, 0.1718], ["Ga", 0.0, 0.5, 0.2117], ["Ga", 0.1667, 0.8333, 0.2117], ["Ga", 0.0, 0.0, 0.2117], ["Ga", 0.1667, 0.3333, 0.2117], ["Ga", 0.3333, 0.6667, 0.2117], ["Ga", 0.3333, 0.1667, 0.2117], ["Ga", 0.5, 0.5, 0.2117], ["Ga", 0.6667, 0.8333, 0.2117], ["Ga", 0.5, 0.0, 0.2117], ["Ga", 0.6667, 0.3333, 0.2117], ["Ga", 0.8333, 0.6667, 0.2117], ["Ga", 0.8333, 0.1667, 0.2117], ["N", 0.1667, 0.6667, 0.2248], ["N", 0.3333, 1.0, 0.2248], ["N", 0.1667, 0.1667, 0.2248], ["N", 0.3333, 0.5, 0.2248], ["N", 0.5, 0.8333, 0.2248], ["N", 0.5, 0.3333, 0.2248], ["N", 0.6667, 0.6667, 0.2248], ["N", 0.8333, 1.0, 0.2248], ["N", 0.6667, 0.1667, 0.2248], ["N", 0.8333, 0.5, 0.2248], ["N", 0.0, 0.8333, 0.2248], ["N", 1.0, 0.3333, 0.2248], ["H", 0.3333, 1.0, 0.2455], ["H", 0.1667, 0.1667, 0.2455], ["H", 0.3333, 0.5, 0.2455], ["H", 0.5, 0.8333, 0.2455], ["H", 0.6667, 0.6667, 0.2455], ["H", 0.6667, 0.1667, 0.2455], ["H", 0.8333, 0.5, 0.2455], ["H", 0.0, 0.8333, 0.2455], ["H", 1.0, 0.3333, 0.2455], ["O", 0.9444, 0.942, 0.8386], ["Sr", 0.1209, 0.7052, 0.7512], ["Dy", 0.9105, 0.0808, 0.6358], ["O", 0.4021, 0.8626, 0.9042], ["Sr", 0.8606, 0.5576, 0.6992], ["O", 0.5976, 0.6157, 0.8556], ["Sr", 0.7245, 0.1435, 0.8655], ["O", 0.7353, 0.8627, 0.6095], ["O", 0.7247, 0.9699, 0.6624], ["O", 0.0728, 0.5483, 0.9077], ["O", 0.4688, 0.6213, 0.9096], ["Dy", 0.7235, 0.8352, 0.8165], ["O", 0.281, 0.7115, 0.7166], ["O", 0.3825, 0.9479, 0.7658], ["Sr", 0.1484, 0.071, 0.8741], ["Sr", 0.0619, 0.3119, 0.748], ["O", 0.8128, 0.9952, 0.784], ["Sr", 0.4452, 0.2251, 0.8321], ["Sr", 0.1946, 0.7716, 0.8745], ["Dy", 0.5645, 0.7315, 0.6364], ["Sr", 0.0271, 0.1646, 0.8155], ["O", 0.843, 0.1956, 0.6101], ["Dy", 0.2468, 0.7431, 0.6331], ["O", 0.1139, 0.0038, 0.7801], ["O", 0.4082, 0.2991, 0.6691], ["O", 0.3658, 0.2567, 0.6082], ["Dy", 0.5874, 0.4234, 0.6332], ["O", 0.6814, 0.7661, 0.7335], ["O", 0.2587, 0.968, 0.8392], ["Dy", 0.5338, 0.7896, 0.8767], ["O", 0.717, 0.3349, 0.6685], ["Dy", 0.1606, 0.5232, 0.69], ["Sr", 0.8249, 0.8604, 0.6936], ["Dy", 0.3619, 0.9264, 0.7056], ["O", 0.499, 0.4738, 0.9638], ["O", 0.1796, 0.8382, 0.9614], ["Dy", 0.3296, 0.9945, 0.9341], ["O", 0.1283, 0.7014, 0.7983], ["Sr", 0.627, 0.5608, 0.765], ["O", 0.6772, 0.6464, 0.6621], ["Dy", 0.7691, 0.5567, 0.8643], ["O", 0.2834, 0.6095, 0.9632], ["Sr", 0.6684, 0.6357, 0.9345], ["O", 0.9663, 0.7721, 0.7272], ["O", 0.8663, 0.7193, 0.9628], ["Dy", 0.9009, 0.4043, 0.6342], ["O", 0.6192, 0.4461, 0.7212], ["O", 0.047, 0.5984, 0.6615], ["O", 0.0769, 0.51, 0.6075], ["Sr", 0.8226, 0.1916, 0.6965], ["Dy", 0.1725, 0.1696, 0.6969], ["Dy", 0.0443, 0.8338, 0.8163], ["O", 0.9763, 0.4343, 0.7199], ["O", 0.7097, 0.955, 0.8979], ["Dy", 0.3294, 0.3235, 0.9396], ["O", 0.3143, 0.106, 0.7185], ["O", 0.2305, 0.3805, 0.7107], ["O", 0.5104, 0.5405, 0.6109], ["Sr", 0.8446, 0.0127, 0.9368], ["O", 0.4821, 0.9707, 0.9607], ["O", 0.3015, 0.6048, 0.8561], ["Dy", 0.9135, 0.899, 0.7561], ["O", 0.8205, 0.6053, 0.9056], ["O", 0.1412, 0.9004, 0.9076], ["O", 0.8325, 0.7387, 0.7911], ["Sr", 0.2562, 0.4269, 0.6252], ["O", 0.5782, 0.0833, 0.7103], ["Dy", 0.1153, 0.4369, 0.8763], ["O", 0.1595, 0.3006, 0.9651], ["O", 0.6673, 0.3046, 0.6117], ["O", 0.3528, 0.605, 0.6621], ["Sr", 0.5969, 0.0871, 0.6403], ["Dy", 0.5367, 0.2616, 0.6985], ["Sr", 0.968, 0.4707, 0.816], ["O", 0.6535, 0.8262, 0.9607], ["O", 0.0429, 0.0217, 0.6653], ["Dy", 0.4513, 0.774, 0.9401], ["O", 0.9801, 0.5227, 0.964], ["Dy", 0.4065, 0.4487, 0.8784], ["O", 0.4389, 0.9509, 0.6087], ["Sr", 0.5873, 0.8924, 0.7556], ["O", 0.177, 0.3429, 0.9073], ["O", 0.5967, 0.921, 0.8395], ["Sr", 0.3426, 0.4917, 0.8113], ["Sr", 0.4835, 0.5479, 0.6987], ["O", 0.9561, 0.2914, 0.8495], ["O", 0.1378, 0.8268, 0.6106], ["O", 0.3961, 0.2736, 0.9003], ["Sr", 0.9218, 0.7894, 0.6309], ["O", 0.2748, 0.3022, 0.8461], ["O", 0.0387, 0.0339, 0.6088], ["Sr", 0.3721, 0.838, 0.8111], ["O", 0.0049, 0.3, 0.6586], ["O", 0.1119, 0.3886, 0.7926], ["Dy", 0.3245, 0.1088, 0.7643], ["O", 0.3307, 0.1536, 0.9618], ["Sr", 0.2504, 0.0591, 0.6352], ["Dy", 0.0021, 0.6866, 0.9337], ["O", 0.7952, 0.584, 0.6089], ["O", 0.4361, 0.3081, 0.7864], ["O", 0.6821, 0.3407, 0.8498], ["O", 0.9766, 0.0849, 0.7228], ["O", 0.8719, 0.2107, 0.9592], ["O", 0.3468, 0.9307, 0.6628], ["Dy", 0.0761, 0.4197, 0.944], ["O", 0.5231, 0.7114, 0.7914], ["O", 0.3681, 0.6736, 0.6093], ["O", 0.9724, 0.6536, 0.8462]]}, "structure_after_r2scan": {"lattice_angstrom": [[9.567, 5.524, 0.0], [-9.567, 5.524, 0.0], [0.0, 0.0, 49.07]], "sites_fractional": [["Ga", 0.0156, 0.5077, 0.572], ["Ga", 0.1645, 0.8388, 0.573], ["Ga", 0.0035, 0.0032, 0.5723], ["Ga", 0.166, 0.3311, 0.5617], ["Ga", 0.3416, 0.6741, 0.5722], ["Ga", 0.3471, 0.1839, 0.5734], ["Ga", 0.5044, 0.5078, 0.573], ["Ga", 0.6805, 0.8409, 0.5724], ["Ga", 0.4927, 0.9923, 0.5739], ["Ga", 0.6719, 0.3302, 0.5737], ["Ga", 0.8254, 0.6509, 0.5727], ["Ga", 0.8323, 0.1699, 0.5721], ["N", 0.1763, 0.6774, 0.5588], ["N", 0.3324, 0.0075, 0.56], ["N", 0.1731, 0.1672, 0.558], ["N", 0.3346, 0.5014, 0.5587], ["N", 0.5093, 0.8354, 0.5589], ["N", 0.513, 0.3456, 0.559], ["N", 0.6697, 0.6694, 0.5588], ["N", 0.8413, 0.009, 0.5585], ["N", 0.6616, 0.1607, 0.5594], ["N", 0.8412, 0.4943, 0.559], ["N", 0.9925, 0.8288, 0.5599], ["N", 0.0005, 0.335, 0.5576], ["Ga", 0.1681, 0.6688, 0.5192], ["Ga", 0.3334, 0.0009, 0.52], ["Ga", 0.1676, 0.1633, 0.518], ["Ga", 0.3368, 0.5034, 0.5181], ["Ga", 0.5022, 0.8348, 0.5194], ["Ga", 0.5024, 0.3352, 0.5195], ["Ga", 0.6676, 0.6676, 0.5193], ["Ga", 0.834, 0.001, 0.5191], ["Ga", 0.6648, 0.1654, 0.5197], ["Ga", 0.8337, 0.4989, 0.5194], ["Ga", 0.9984, 0.8318, 0.5198], ["Ga", 0.9967, 0.3334, 0.5178], ["N", 0.0, 0.5, 0.5058], ["N", 0.1667, 0.8333, 0.5058], ["N", 0.0, 0.0, 0.5058], ["N", 0.1667, 0.3333, 0.5058], ["N", 0.3333, 0.6667, 0.5058], ["N", 0.3333, 0.1667, 0.5058], ["N", 0.5, 0.5, 0.5058], ["N", 0.6667, 0.8333, 0.5058], ["N", 0.5, 0.0, 0.5058], ["N", 0.6667, 0.3333, 0.5058], ["N", 0.8333, 0.6667, 0.5058], ["N", 0.8333, 0.1667, 0.5058], ["Ga", 0.0, 0.5, 0.4659], ["Ga", 0.1667, 0.8333, 0.4659], ["Ga", 0.0, 0.0, 0.4659], ["Ga", 0.1667, 0.3333, 0.4659], ["Ga", 0.3333, 0.6667, 0.4659], ["Ga", 0.3333, 0.1667, 0.4659], ["Ga", 0.5, 0.5, 0.4659], ["Ga", 0.6667, 0.8333, 0.4659], ["Ga", 0.5, 0.0, 0.4659], ["Ga", 0.6667, 0.3333, 0.4659], ["Ga", 0.8333, 0.6667, 0.4659], ["Ga", 0.8333, 0.1667, 0.4659], ["N", 0.1667, 0.6667, 0.4529], ["N", 0.3333, 1.0, 0.4529], ["N", 0.1667, 0.1667, 0.4529], ["N", 0.3333, 0.5, 0.4529], ["N", 0.5, 0.8333, 0.4529], ["N", 0.5, 0.3333, 0.4529], ["N", 0.6667, 0.6667, 0.4529], ["N", 0.8333, 1.0, 0.4529], ["N", 0.6667, 0.1667, 0.4529], ["N", 0.8333, 0.5, 0.4529], ["N", 0.0, 0.8333, 0.4529], ["N", 1.0, 0.3333, 0.4529], ["Ga", 0.1667, 0.6667, 0.413], ["Ga", 0.3333, 1.0, 0.413], ["Ga", 0.1667, 0.1667, 0.413], ["Ga", 0.3333, 0.5, 0.413], ["Ga", 0.5, 0.8333, 0.413], ["Ga", 0.5, 0.3333, 0.413], ["Ga", 0.6667, 0.6667, 0.413], ["Ga", 0.8333, 1.0, 0.413], ["Ga", 0.6667, 0.1667, 0.413], ["Ga", 0.8333, 0.5, 0.413], ["Ga", 0.0, 0.8333, 0.413], ["Ga", 1.0, 0.3333, 0.413], ["N", 0.0, 0.5, 0.4], ["N", 0.1667, 0.8333, 0.4], ["N", 0.0, 0.0, 0.4], ["N", 0.1667, 0.3333, 0.4], ["N", 0.3333, 0.6667, 0.4], ["N", 0.3333, 0.1667, 0.4], ["N", 0.5, 0.5, 0.4], ["N", 0.6667, 0.8333, 0.4], ["N", 0.5, 0.0, 0.4], ["N", 0.6667, 0.3333, 0.4], ["N", 0.8333, 0.6667, 0.4], ["N", 0.8333, 0.1667, 0.4], ["Ga", 0.0, 0.5, 0.3601], ["Ga", 0.1667, 0.8333, 0.3601], ["Ga", 0.0, 0.0, 0.3601], ["Ga", 0.1667, 0.3333, 0.3601], ["Ga", 0.3333, 0.6667, 0.3601], ["Ga", 0.3333, 0.1667, 0.3601], ["Ga", 0.5, 0.5, 0.3601], ["Ga", 0.6667, 0.8333, 0.3601], ["Ga", 0.5, 0.0, 0.3601], ["Ga", 0.6667, 0.3333, 0.3601], ["Ga", 0.8333, 0.6667, 0.3601], ["Ga", 0.8333, 0.1667, 0.3601], ["N", 0.1667, 0.6667, 0.347], ["N", 0.3333, 1.0, 0.347], ["N", 0.1667, 0.1667, 0.347], ["N", 0.3333, 0.5, 0.347], ["N", 0.5, 0.8333, 0.347], ["N", 0.5, 0.3333, 0.347], ["N", 0.6667, 0.6667, 0.347], ["N", 0.8333, 1.0, 0.347], ["N", 0.6667, 0.1667, 0.347], ["N", 0.8333, 0.5, 0.347], ["N", 0.0, 0.8333, 0.347], ["N", 1.0, 0.3333, 0.347], ["H", 0.3333, 1.0, 0.3262], ["H", 0.1667, 0.1667, 0.3262], ["H", 0.3333, 0.5, 0.3262], ["H", 0.5, 0.8333, 0.3262], ["H", 0.6667, 0.6667, 0.3262], ["H", 0.6667, 0.1667, 0.3262], ["H", 0.8333, 0.5, 0.3262], ["H", 0.0, 0.8333, 0.3262], ["H", 1.0, 0.3333, 0.3262], ["Ga", 0.9946, 0.5052, 0.0002], ["Ga", 0.1663, 0.8311, 0.9979], ["Ga", 0.9989, 0.998, 0.0073], ["Ga", 0.1655, 0.3303, 0.0016], ["Ga", 0.3207, 0.6544, 0.9987], ["Ga", 0.3299, 0.1595, 0.9989], ["Ga", 0.4983, 0.4975, 0.9994], ["Ga", 0.6588, 0.8287, 0.9993], ["Ga", 0.4922, 0.992, 0.9967], ["Ga", 0.6635, 0.3317, 0.0059], ["Ga", 0.8307, 0.6716, 0.9981], ["Ga", 0.8394, 0.1772, 0.9958], ["N", 0.1628, 0.6666, 0.0134], ["N", 0.3318, 0.9968, 0.0126], ["N", 0.1672, 0.1637, 0.0143], ["N", 0.3327, 0.4964, 0.0136], ["N", 0.4914, 0.8272, 0.0121], ["N", 0.4947, 0.3276, 0.0133], ["N", 0.6639, 0.6658, 0.0129], ["N", 0.831, 0.0025, 0.0114], ["N", 0.6649, 0.1625, 0.0107], ["N", 0.8268, 0.5027, 0.0134], ["N", 0.0001, 0.8314, 0.0134], ["N", 0.9994, 0.3377, 0.0129], ["Ga", 0.1671, 0.6672, 0.0525], ["Ga", 0.3332, 0.9991, 0.052], ["Ga", 0.1687, 0.168, 0.0539], ["Ga", 0.3339, 0.5008, 0.0528], ["Ga", 0.4977, 0.832, 0.0518], ["Ga", 0.4978, 0.3328, 0.0533], ["Ga", 0.6664, 0.6665, 0.0523], ["Ga", 0.8309, 0.0004, 0.0527], ["Ga", 0.666, 0.1636, 0.0522], ["Ga", 0.8341, 0.502, 0.0533], ["Ga", 0.0007, 0.831, 0.0533], ["Ga", 0.9997, 0.3341, 0.0524], ["N", 0.0, 0.5, 0.066], ["N", 0.1667, 0.8333, 0.066], ["N", 0.0, 0.0, 0.066], ["N", 0.1667, 0.3333, 0.066], ["N", 0.3333, 0.6667, 0.066], ["N", 0.3333, 0.1667, 0.066], ["N", 0.5, 0.5, 0.066], ["N", 0.6667, 0.8333, 0.066], ["N", 0.5, 0.0, 0.066], ["N", 0.6667, 0.3333, 0.066], ["N", 0.8333, 0.6667, 0.066], ["N", 0.8333, 0.1667, 0.066], ["Ga", 0.0, 0.5, 0.1059], ["Ga", 0.1667, 0.8333, 0.1059], ["Ga", 0.0, 0.0, 0.1059], ["Ga", 0.1667, 0.3333, 0.1059], ["Ga", 0.3333, 0.6667, 0.1059], ["Ga", 0.3333, 0.1667, 0.1059], ["Ga", 0.5, 0.5, 0.1059], ["Ga", 0.6667, 0.8333, 0.1059], ["Ga", 0.5, 0.0, 0.1059], ["Ga", 0.6667, 0.3333, 0.1059], ["Ga", 0.8333, 0.6667, 0.1059], ["Ga", 0.8333, 0.1667, 0.1059], ["N", 0.1667, 0.6667, 0.1189], ["N", 0.3333, 1.0, 0.1189], ["N", 0.1667, 0.1667, 0.1189], ["N", 0.3333, 0.5, 0.1189], ["N", 0.5, 0.8333, 0.1189], ["N", 0.5, 0.3333, 0.1189], ["N", 0.6667, 0.6667, 0.1189], ["N", 0.8333, 1.0, 0.1189], ["N", 0.6667, 0.1667, 0.1189], ["N", 0.8333, 0.5, 0.1189], ["N", 0.0, 0.8333, 0.1189], ["N", 1.0, 0.3333, 0.1189], ["Ga", 0.1667, 0.6667, 0.1588], ["Ga", 0.3333, 1.0, 0.1588], ["Ga", 0.1667, 0.1667, 0.1588], ["Ga", 0.3333, 0.5, 0.1588], ["Ga", 0.5, 0.8333, 0.1588], ["Ga", 0.5, 0.3333, 0.1588], ["Ga", 0.6667, 0.6667, 0.1588], ["Ga", 0.8333, 1.0, 0.1588], ["Ga", 0.6667, 0.1667, 0.1588], ["Ga", 0.8333, 0.5, 0.1588], ["Ga", 0.0, 0.8333, 0.1588], ["Ga", 1.0, 0.3333, 0.1588], ["N", 0.0, 0.5, 0.1718], ["N", 0.1667, 0.8333, 0.1718], ["N", 0.0, 0.0, 0.1718], ["N", 0.1667, 0.3333, 0.1718], ["N", 0.3333, 0.6667, 0.1718], ["N", 0.3333, 0.1667, 0.1718], ["N", 0.5, 0.5, 0.1718], ["N", 0.6667, 0.8333, 0.1718], ["N", 0.5, 0.0, 0.1718], ["N", 0.6667, 0.3333, 0.1718], ["N", 0.8333, 0.6667, 0.1718], ["N", 0.8333, 0.1667, 0.1718], ["Ga", 0.0, 0.5, 0.2117], ["Ga", 0.1667, 0.8333, 0.2117], ["Ga", 0.0, 0.0, 0.2117], ["Ga", 0.1667, 0.3333, 0.2117], ["Ga", 0.3333, 0.6667, 0.2117], ["Ga", 0.3333, 0.1667, 0.2117], ["Ga", 0.5, 0.5, 0.2117], ["Ga", 0.6667, 0.8333, 0.2117], ["Ga", 0.5, 0.0, 0.2117], ["Ga", 0.6667, 0.3333, 0.2117], ["Ga", 0.8333, 0.6667, 0.2117], ["Ga", 0.8333, 0.1667, 0.2117], ["N", 0.1667, 0.6667, 0.2248], ["N", 0.3333, 1.0, 0.2248], ["N", 0.1667, 0.1667, 0.2248], ["N", 0.3333, 0.5, 0.2248], ["N", 0.5, 0.8333, 0.2248], ["N", 0.5, 0.3333, 0.2248], ["N", 0.6667, 0.6667, 0.2248], ["N", 0.8333, 1.0, 0.2248], ["N", 0.6667, 0.1667, 0.2248], ["N", 0.8333, 0.5, 0.2248], ["N", 0.0, 0.8333, 0.2248], ["N", 1.0, 0.3333, 0.2248], ["H", 0.3333, 1.0, 0.2455], ["H", 0.1667, 0.1667, 0.2455], ["H", 0.3333, 0.5, 0.2455], ["H", 0.5, 0.8333, 0.2455], ["H", 0.6667, 0.6667, 0.2455], ["H", 0.6667, 0.1667, 0.2455], ["H", 0.8333, 0.5, 0.2455], ["H", 0.0, 0.8333, 0.2455], ["H", 1.0, 0.3333, 0.2455], ["O", 0.9077, 0.9243, 0.8389], ["Sr", 0.0925, 0.7077, 0.7507], ["Dy", 0.8875, 0.0691, 0.6355], ["O", 0.3732, 0.848, 0.9034], ["Sr", 0.8323, 0.5522, 0.6991], ["O", 0.5522, 0.584, 0.8557], ["Sr", 0.6768, 0.1307, 0.865], ["O", 0.7266, 0.8615, 0.6094], ["O", 0.6974, 0.9592, 0.6614], ["O", 0.0508, 0.5303, 0.9067], ["O", 0.4222, 0.5741, 0.9096], ["Dy", 0.6915, 0.8246, 0.8165], ["O", 0.254, 0.7115, 0.7164], ["O", 0.3488, 0.9409, 0.7653], ["Sr", 0.1141, 0.0462, 0.875], ["Sr", 0.0446, 0.3142, 0.7483], ["O", 0.7754, 0.9822, 0.7845], ["Sr", 0.4018, 0.2033, 0.8308], ["Sr", 0.1594, 0.7493, 0.8746], ["Dy", 0.5525, 0.7331, 0.6356], ["Sr", 0.9927, 0.1513, 0.8168], ["O", 0.8448, 0.1991, 0.6092], ["Dy", 0.233, 0.7359, 0.6332], ["O", 0.0808, 0.9898, 0.7801], ["O", 0.3675, 0.2929, 0.6697], ["O", 0.3718, 0.2484, 0.609], ["Dy", 0.5826, 0.4237, 0.6321], ["O", 0.6509, 0.7603, 0.7333], ["O", 0.2209, 0.9485, 0.8388], ["Dy", 0.4862, 0.7459, 0.8761], ["O", 0.6858, 0.339, 0.6675], ["Dy", 0.1371, 0.5239, 0.6905], ["Sr", 0.8017, 0.857, 0.6939], ["Dy", 0.3344, 0.9264, 0.7052], ["O", 0.4995, 0.4721, 0.9631], ["O", 0.16, 0.8292, 0.961], ["Dy", 0.3044, 0.984, 0.933], ["O", 0.0952, 0.6892, 0.7977], ["Sr", 0.5951, 0.5538, 0.7647], ["O", 0.6596, 0.6435, 0.6618], ["Dy", 0.7322, 0.5375, 0.8641], ["O", 0.2838, 0.6126, 0.9622], ["Sr", 0.6529, 0.6457, 0.932], ["O", 0.9348, 0.7699, 0.7267], ["O", 0.8476, 0.7089, 0.962], ["Dy", 0.8864, 0.3971, 0.6342], ["O", 0.5919, 0.4424, 0.7207], ["O", 0.0248, 0.5963, 0.661], ["O", 0.0644, 0.5107, 0.6083], ["Sr", 0.802, 0.1875, 0.6978], ["Dy", 0.1489, 0.1716, 0.6964], ["Dy", 0.0075, 0.8182, 0.8161], ["O", 0.9525, 0.4324, 0.7199], ["O", 0.6462, 0.871, 0.9064], ["Dy", 0.3239, 0.3218, 0.94], ["O", 0.2855, 0.1021, 0.7179], ["O", 0.208, 0.3833, 0.7107], ["O", 0.4982, 0.537, 0.6105], ["Sr", 0.8339, 0.0043, 0.9368], ["O", 0.467, 0.9683, 0.9597], ["O", 0.2618, 0.591, 0.8549], ["Dy", 0.8813, 0.8933, 0.7564], ["O", 0.7936, 0.5882, 0.905], ["O", 0.1092, 0.8788, 0.908], ["O", 0.7998, 0.7298, 0.7904], ["Sr", 0.2468, 0.4231, 0.6268], ["O", 0.5509, 0.0842, 0.707], ["Dy", 0.0863, 0.4122, 0.876], ["O", 0.1582, 0.3013, 0.9653], ["O", 0.6681, 0.3067, 0.6112], ["O", 0.3292, 0.6048, 0.662], ["Sr", 0.5727, 0.083, 0.6432], ["Dy", 0.5064, 0.2608, 0.6975], ["Sr", 0.9436, 0.4609, 0.8163], ["O", 0.6484, 0.8299, 0.9624], ["O", 0.0178, 0.0159, 0.6656], ["Dy", 0.4548, 0.7855, 0.9384], ["O", 0.9718, 0.5147, 0.9638], ["Dy", 0.37, 0.4075, 0.8797], ["O", 0.4422, 0.9417, 0.6092], ["Sr", 0.5509, 0.8774, 0.7561], ["O", 0.1488, 0.3163, 0.9066], ["O", 0.5658, 0.9003, 0.842], ["Sr", 0.3159, 0.4784, 0.8127], ["Sr", 0.4599, 0.5481, 0.6981], ["O", 0.9128, 0.2716, 0.8507], ["O", 0.1329, 0.8282, 0.6103], ["O", 0.3562, 0.2301, 0.901], ["Sr", 0.9167, 0.7816, 0.6329], ["O", 0.2304, 0.2792, 0.8466], ["O", 0.0271, 0.031, 0.6091], ["Sr", 0.3348, 0.8212, 0.8114], ["O", 0.977, 0.2903, 0.66], ["O", 0.0844, 0.3756, 0.7941], ["Dy", 0.289, 0.0994, 0.7635], ["O", 0.3193, 0.1485, 0.9617], ["Sr", 0.2298, 0.0584, 0.6362], ["Dy", 0.9778, 0.6705, 0.9336], ["O", 0.7819, 0.5855, 0.6085], ["O", 0.3995, 0.2966, 0.786], ["O", 0.6355, 0.3192, 0.8501], ["O", 0.9505, 0.0851, 0.7232], ["O", 0.8699, 0.2052, 0.9592], ["O", 0.3221, 0.9265, 0.6622], ["Dy", 0.0758, 0.42, 0.9436], ["O", 0.4902, 0.7003, 0.7915], ["O", 0.3538, 0.6649, 0.6091], ["O", 0.9327, 0.6371, 0.8453]]}, "definitions": "The barrier for holes is the channel's valence edge less the insulator's, and that for electrons is the insulator's conduction edge less the channel's. By our own rule, the glass's valence edge passes over one filled level for every 20 anions, which in oxides usually puts it 0.2 to 0.7 eV under the highest, and with nitrogen can put it further. Its conduction edge passes over up to as many empty levels that are spread over fewer than ten atoms.", "run_times": ["r²SCAN and HSE06 on the channel's crystal in our DFT code (4 atoms): 11 s on 16 vCPUs (Intel Xeon).", "melt, quench and vibrations of the glass with PET-MAD, 6 runs (99 atoms): 1,717 to 1,892 s each on 4 vCPUs (AMD EPYC).", "r²SCAN relaxation of the glass in our DFT code, 6 runs (99 atoms): 137 to 1,111 s each on 16 vCPUs (AMD EPYC, Intel Xeon).", "levels of the glass in our DFT code, once with HSE06 and twice with dielectric-dependent PBE0, 6 runs (99 atoms): 268 to 713 s each on 16 vCPUs (AMD EPYC, Intel Xeon).", "melt and quench of the insulator on the channel with PET-MAD, 10 runs (276 atoms): 581 to 1,395 s each on 16 vCPUs (AMD EPYC, Intel Xeon).", "r²SCAN relaxation of the stack in our DFT code, 10 runs (366 atoms): 501 to 1,278 s each on 16 vCPUs (AMD EPYC, Intel Xeon)."]}